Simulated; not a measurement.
{"formula": "NaLi5F6", "space_group": "C2/m", "property": "orbital make-up of the electronic states", "method": {"name": "r²SCAN, with Löwdin's projections of the states", "program": "our DFT code", "known_error": "In our tests on 61 crystals, our DFT code and VASP agreed within 0.05 eV on a centre and 1 point on a share nine times in ten, but another choice of orbitals often changes a share by 10 to 60% of itself, and typically moves a centre by 0.1 eV, or by 0.3 for an early metal's d and 0.7 for a metal's p."}, "notes": ["Our DFT code projects the states on free atoms' orbitals, made orthogonal by Löwdin's method, and our own script averages over energy, so counts and shares are approximate.", "A shell's centre is the mean energy of the middle 80% of its filled states, over all its element's atoms, and its marks are the means around their 10% and 90% points. Its count includes its share of the bonds, so a formally empty shell has one too.", "What a shell has below the lowest energy that is counted, as in the 2s bands of N, O and F, is left out, so its count can be short.", "Energies are from the valence-band top, and states are counted down to −12 eV. A shell may have gaps between its marks, so its centre is a mean and needn't be a level. Weight in a distant band can pull a mark far out, and the centre too.", "The shares of the highest filled and the lowest empty state are means over any states that are degenerate with them. Those within 0.3 eV can differ, since a flatter band nearby can outweigh that state.", "The remaining notes are on the crystal's structure and ground state.", "The gap of a halide in r²SCAN is typically 25 to 35% too narrow, by our tests."], "caution": "Some of these results are doubtful; see the notes after them.", "structure": {"cell": {"a": 5.04, "b": 8.752, "c": 5.022, "beta": 109.39}, "sites": [["Na", "2a", 0, 0, 0], ["Li", "2d", 0, 0.5, 0.5], ["Li", "4g", 0, 0.3322, 0], ["Li", "4h", 0, 0.1708, 0.5], ["F", "4i", 0.2636, 0, 0.7333], ["F", "8j", 0.2368, 0.3231, 0.7451]], "relaxed_in": "r²SCAN", "starting_structure": "a calculated one from the Alexandria database"}, "values": {"filled_shells": {"F 2p": {"electrons_per_atom": 5.8, "centre_eV": -1.04, "lower_mark_eV": -2.2, "upper_mark_eV": -0.2}}, "shares_within_0.3_eV_of_the_valence_band_top_percent": {"F 2p": 99, "the rest": 1}, "shares_within_0.3_eV_of_the_conduction_band_bottom_percent": {"F 2p": 2, "the rest": 98}, "shares_of_the_highest_filled_state_percent": {"F 2p": 100}, "shares_of_the_lowest_empty_state_percent": {"the rest": 100}}, "ground_state": {"method": "r²SCAN", "program": "our DFT code", "energy_above_hull_meV_per_atom": 31, "magnetic_order": "none"}, "notes_on_the_results": {"notes": ["The rest of the states lies in shells that aren't named, such as most elements' outer s, or in no orbital, as between the atoms. At the conduction-band bottom it is so large that the named shells are a poor description. Most metals' empty p shells aren't projected on, so their neighbours' counts and shares take in part of that weight."]}, "run_times": {"this_property": ["Our DFT code, r²SCAN single point with density of states (12 atoms, 6×6×6 k-mesh, 2,028-point k-mesh for the density of states): 19 s on 16 vCPUs (Intel Xeon)."]}}